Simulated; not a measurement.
{"formula": "ZnTe", "space_group": "F-43m", "property": "the optical frequencies, with the atoms that move in each", "method": {"name": "lattice dynamics at Γ, starting from the crystal as relaxed in HSEsol", "program": "our DFT code", "run_in": "HSEsol", "as_run": ["Our DFT code calculated the vibrations at Γ by perturbation theory in HSEsol, for the relaxed crystal."], "in_general": "The harmonic frequencies at the zone centre of the primitive cell are calculated in the ground state's own method and magnetic order, for a metal or an insulator. They leave out the longitudinal shift, anharmonicity and the rest of the zone, so they can't show that a crystal is stable. Against 15 or more crystals' measurements, r²SCAN's and HSE06's highest frequency was typically 2 or 3% off, more if soft. Our DFT code gives the force constants, or VASP the forces on displaced atoms, from which our own scripts take them. The scripts impose the crystal's symmetry and the acoustic sum rule, and find the modes."}, "notes": ["Our DFT code calculated the vibrations at Γ by perturbation theory in HSEsol, for the relaxed crystal."], "structure": {"cell": {"a": 6.074}, "sites": [["Zn", "4a", 0, 0, 0], ["Te", "4c", 0.25, 0.25, 0.25]], "relaxed_in": "HSEsol", "starting_structure": "a measured one from the Crystallography Open Database"}, "values": {"lowest_optical_vibration_at_Γ_in_cm⁻¹": 183, "highest_vibration_at_Γ_without_the_longitudinal_shift_in_cm⁻¹": 183}, "notes_on_the_results": {"notes": ["Optical vibrations at Γ in cm⁻¹: 183 (×3). Its kinetic energy is 66% Zn and 34% Te. In a polar crystal these are the transverse frequencies.", "Each element's frequency in cm⁻¹, if one of its atoms moved in every primitive cell, all in step, with the other atoms held, as a root mean square over sites and directions: Zn 149 and Te 106. The root mean square of all the frequencies at Γ, with the three acoustic ones as zero, is 129 cm⁻¹."]}, "run_times": {"this_calculation": ["Our DFT code, HSEsol DFPT Γ-point phonons with their ground state (2 atoms, 7×7×7 k-mesh): 46 s on 16 vCPUs (Intel Xeon)."]}}